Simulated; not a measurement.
{"material": "amorphous Sb₄₉Te₅₁", "family": "infrared chalcogenide glasses", "design": {"base": "Te", "second": "Sb", "second_percent": 49, "third": null, "third_percent": 0, "fourth": null, "fourth_percent": 0}, "nominal_atomic_percent": {"Sb": 49.0, "Te": 51.0}, "method": "A learned potential (a NEP) cooled 6 melts of about 100 atoms (starting temperature 1200 K) at 0.7 to 6.3 K/ps, under 0.3 GPa, and another, PET-MAD, annealed them. r²SCAN+rVV10 then relaxed each glass's atoms and volume at 0 K. The melts were cooled under a load, which was chosen to bring six trial glasses near their measured densities. So fast a quench leaves more disorder than a real glass has, and the composition may really crystallise or unmix. The cells were relaxed in r²SCAN+rVV10 at one k-point, without spin, first by VASP and then more tightly by our DFT code, which moved a cell's atoms by up to 1.32 Å. The density, the neighbours, the spectrum and HSE06's levels are our DFT code's, of the cells as it left them. The moduli, the formation energy and any dielectric constant are VASP's, of the cells as VASP had left them. A cell counts as relaxed if no force is over 0.15 eV/Å. A learned potential proposes how the ions follow a strain or a field, and directions in which it slides are pinned. That can leave one cell's modulus a fifth too high. The moduli are Voigt's averages, an upper bound. Neighbours are counted within 0.4 Å of the sum of their covalent radii but not across four-membered rings, and their means are over the atoms. The mean bond length averages each kind of bond's median. The formation energy is from the elements' crystals and molecules, whose runs had their own cutoff and k-meshes, with no correction. The electrons' responses are plain r²SCAN's. The spectrum is our DFT code's, of independent electrons on a 2×2×2 mesh, with the empty bands raised by HSE06's shift. Tauc's line is fitted where α is 100,000 to 400,000 per cm. The index is at 1550 nm, from that spectrum alone. The index leaves out the defects' absorption, below the Tauc gap or under 0.25 eV in r²SCAN. A nearly gapless cell's index can be a fifth from the others'. In plain r²SCAN the mean gap of the cells is 0.44 eV at Γ, but 0.21 eV on the spectrum's mesh, so a gap at Γ can overstate a cell's band gap.", "check_against_measurements": {"summary": "Against measurements on chalcogenide films and glasses, this method's mean error, and its root-mean-square error in a change, were: density 3% low and 4% (32 cases, and 1 with no value); Young's modulus 14% low and 20% (32 cases); index 7% high and 11% (18 cases); dielectric constant κ 4% high and 24% (8 cases, and 2 with no value); Tauc gap 22% low and 29% (27 cases). Over amorphous materials of all sorts, they were 1% high and 2% for 50 bond lengths, and 1% high and 13% for 53 coordination numbers. Between like materials the Tauc gap did no better than predicting no change. There were too few cases to judge dielectric constant κ. No formation energy or thermal conductivity was compared. The check didn't have our DFT code's relaxation, spectra and levels, so the errors with those are untested.", "properties": {"density": {"bar": "met", "least_change_taken_as_resolved": "10%"}, "Young's modulus": {"bar": "missed, with an error in a change of 20%, against a bar of 13% and 44% for predicting no change", "least_change_taken_as_resolved": "22%"}, "refractive index": {"bar": "missed, with an error in a change of 11%, against a bar of 3.5% and 22% for predicting no change", "least_change_taken_as_resolved": "13%"}, "mean bond length": {"bar": "missed, with an error in a change of 2.7% among films, against a bar of 2% and 22% for predicting no change", "least_change_taken_as_resolved": "4%"}, "mean coordination number": {"bar": "missed, with an error in a change of 13% (15% among films), against a bar of 10% and 69% for predicting no change", "least_change_taken_as_resolved": "17%"}}, "failed": {"Tauc gap, between like materials": "an error in a change of 29%, against a bar of 9% and 24% for predicting no change"}}, "density_g_per_cm3": {"mean": 5.908, "standard_error": 0.024, "cells": 6}, "youngs_modulus_gpa": null, "refractive_index": {"mean": 5.141, "standard_error": 0.129, "cells": 6}, "tauc_gap_ev": {"mean": 0.59, "standard_error": 0.044, "cells": 6}, "mean_coordination": {"mean": 2.683, "standard_error": 0.031, "cells": 6}, "mean_bond_length_angstrom": {"mean": 2.895, "standard_error": 0.006, "cells": 6}, "formation_energy_ev_per_atom": {"mean": 0.022, "standard_error": 0.002, "cells": 6}, "reuss_lower_bound_on_youngs_modulus_gpa": null, "neighbours": {"Sb": {"Sb": {"number": 1.034, "median_distance_angstrom": 2.92}, "Te": {"number": 2.187, "median_distance_angstrom": 2.889}}, "Te": {"Sb": {"number": 2.101, "median_distance_angstrom": 2.889}, "Te": {"number": 0.065, "median_distance_angstrom": 2.868}}}, "spectrum": {"note": "Near and below the gap it includes the defect states that so fast a quench leaves. There one cell's transition can dominate, and so coarse a mesh can exaggerate it.", "photon_energy_ev": [0.1, 0.6, 1.1, 1.6, 2.1, 2.6, 3.1, 3.6], "epsilon_2": [0.0, 7.098, 11.115, 20.115, 24.614, 23.875, 19.984, 15.624]}, "each_cells_hse06_gap_between_levels_at_gamma_ev": [0.766, 0.723, 0.831, 0.397, 0.347, 0.631], "hse06_shift_of_the_spectrum_ev": 0.231, "each_cells_refractive_index": [5.198, 4.755, 4.949, 5.186, 5.675, 5.072], "notes_on_the_results": {"why_null": "Values of youngs_modulus_gpa and reuss_lower_bound_on_youngs_modulus_gpa that aren't known to be sound are left out.", "remarks": ["4 of the 6 melts showed Bragg peaks at first, and ended amorphous only when cooled again, faster.", "Cell 1 gave no response to a field. As VASP had left it, its electrons didn't converge along every axis, and its response is left out.", "Cell 2 gave no response to a field. As VASP had left it, its ε∞ was very uneven or far too large, as a level in the gap can make it, and is left out.", "Cell 3 gave no response to a field. As VASP had left it, its gap in r²SCAN is under 0.25 eV, which is too narrow for a finite field.", "Cell 4 gave no response to a field. As VASP had left it, its gap in r²SCAN is under 0.25 eV, which is too narrow for a finite field.", "HSE06's highest filled and lowest empty levels at Γ may be a defect's.", "HSE06's shift is how much further apart it puts the six levels on each side of the gap, on average, than r²SCAN does.", "Tauc's line is fitted to the cells' mean r²SCAN spectrum of independent electrons, raised by HSE06's shift, where α is 100,000 to 400,000 cm⁻¹.", "The cells that have a spectrum have a mean density of 5.908 g/cm³.", "These cells' mean spectrum absorbs at the index's wavelength (α is about 50,000 cm⁻¹), so that figure is the real part."]}, "run_times": ["melt and quench on a learned NEP in LAMMPS, and an anneal on PET-MAD-S 1.6, 6 runs (98 to 102 atoms): 730 to 1,007 s each on 4 vCPUs (Intel Xeon).", "r²SCAN+rVV10 relaxation in our DFT code, 6 runs (98 to 102 atoms): 75 to 240 s each on 8 vCPUs (AMD EPYC, Intel Xeon).", "r²SCAN optical spectrum and HSE06 levels in our DFT code, 6 runs (98 to 102 atoms): 126 to 268 s each on 16 vCPUs (AMD EPYC, Intel Xeon)."]}